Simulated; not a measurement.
{"formula": "V5W2Cr", "space_group": "I4/mmm", "property": "magnetic moments under pressure", "method": {"name": "r²SCAN, from cells of slightly less and more volume with the shape and atoms relaxed, at 0 K", "program": "dft", "known_error": "In our tests of r²SCAN on three strongly magnetic metals, the net moment's fall with pressure was within 12% of the measured one in two of them, but three times too small in YFe₂, and in 29 crystals whose d ln m/d ln V was 1 or more, another meta-GGA found no magnetic order in half, and typically differed by a factor of two in the rest."}, "notes": ["The values leave out spin–orbit coupling.", "The remaining notes are on the crystal's structure and ground state.", "r²SCAN puts the magnetic metals Cr, Fe and Co too low in energy beside many of their compounds, so one that has been made can seem unstable, most of all where that element is among its competing phases.", "r²SCAN can give a metal moments that are too large, or that the real one lacks, and can choose the wrong order."], "caution": "The crystal's structure or ground state is in some doubt; see the notes after the results.", "structure": {"cell": {"a": 6.03, "c": 6.046}, "sites": [["V", "2a", 0, 0, 0], ["V", "8f", 0.25, 0.25, 0.25], ["W", "4c", 0, 0.5, 0], ["Cr", "2b", 0, 0, 0.5]], "relaxed_in": "r²SCAN", "starting_structure": "a calculated one from the Alexandria database"}, "values": {"log_moment_slope_with_log_volume": 6.62, "hydrostatic_bulk_modulus_GPa": 210}, "ground_state": {"method": "r²SCAN", "program": "dft", "energy_above_hull_meV_per_atom": 44, "magnetic_order": "antiferromagnetic", "kind_of_order_is_decided_in_this_method": false}, "notes_on_the_results": {"notes": ["With 2% less and more volume (steps of 0.02 in ln V), and the shape and atoms relaxed, in the same magnetic order, the pressure changes by +4.36 and −4.03 GPa, which is a bulk modulus of 210 GPa. Each 1% of volume changes a by 0.34% and c by 0.32%.", "The integral of the spin density's size, which is 0.29 μB per atom, changes by −13.69% when squeezed and by +12.77% when stretched, so d ln m/d ln V is 6.62.", "The remaining notes are on the crystal's structure and ground state.", "The magnetic order is undecided, since the lowest states are too close to rank with confidence."]}, "run_times": {"this_property": ["r²SCAN relaxation in a fixed cell, 7 runs (16 atoms, 392 k-points, spin-polarised, 1 step): 28 to 41 s each on 16 vCPUs, summing to 3.9 min."]}}